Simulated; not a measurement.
{"fragment": "CH3OH", "formula": "CH4O", "covered_by": "C6H6*, 3 in the cell, or 1.7 a nm²", "abbreviations": {"C6H6": "benzene, C6H6"}, "face": "Mo(110)", "about": "Part of a network of reactions for the thermal atomic layer deposition of Mo on itself. The slab was cut from the crystal at rev-vdW-DF2's lattice (a = 3.149 Å), and is 6.7 Å thick, with its lowest 50% of atoms held. In rev-vdW-DF2's tests of this slab with Cl, CO and an adatom, a finer k-mesh than the energies' moved an energy of adsorption by up to 0.03 eV (1.5%), a wider cell (where the site was the same) by 0.02 eV (0.8%), and more held layers by 0.02 eV (0.9%), where the percentages are of those energies' mean size. ", "method": "Plane-wave PAW DFT in our DFT code. rev-vdW-DF2 made the structures and vibrations, from starts that learned potentials proposed, and r²SCAN+rVV10, optB88-vdW and RPBE are single points on those structures. optB88-vdW is close kin to rev-vdW-DF2, so their agreement shows little. RPBE has no dispersion, so it binds large fragments too weakly, to the slab and to each other. A star marks what is adsorbed. Energies are electronic, with no zero-point energy unless they say so. PET-MAD ran with D3 dispersion. The slab is Mo100, with its lowest 50 atoms held, in a cell of 1.75 nm² by 25 Å, with a dipole correction. Its k-mesh is 2×2 shifted for structures and 3×3 for energies, which are extrapolated from a Gaussian smearing of 0.2 eV. Each energy had a search for lower electronic states. rev-vdW-DF2's also tested for a magnet, and the other methods have spin only where it found one. In a bond or a structure the slab's atoms are marked (s) and the layer's (l), and z is from the slab's highest atom under the layer alone. Atoms count as bonded within 1.22 times the sum of their covalent radii plus 0.1 Å, and hollows of different stacking aren't told apart. Wavenumbers are with the slab held still, so by the reduced mass the stretch of a bond to one of its atoms is too low, by up to about half where that atom is much the lighter. The layer is held still too, so the stretch of a heavy atom's bond to one of its light atoms can be several times too low. The layer's copies are spectators, and whatever the equation names is added to them. Every structure has that same count, which stay whole on the slab but are arranged anew, and its energy is taken against the layer alone, as its own search arranged it, which needn't be the lowest way. What is added can squeeze the spectators into the rest of a small cell, which can cost more than on a wide face at this coverage. Only a metal atom that is added, bare or in a complex, may bond to spectators, and not if one of its ligands is their like. Any other bond to one counts as another species, and so as another step. Whether such a layer would form, or last at a process's temperature, isn't tested here.", "the_layer_alone_in_rev-vdW-DF2": {"copies_by_their_bonds": {"C to 1 Mo (×3); C to 2 Mo (×2); C to 3 Mo": 3}}, "known_errors": ["Against 9 binding energies of H, O and small molecules on Ru, Rh and Ir, derived from measurements, the mean absolute error was 0.33 eV (29% of the mean size) in rev-vdW-DF2, 0.49 (43%) in r²SCAN+rVV10, 0.33 (29%) in optB88-vdW and 0.29 (25%) in RPBE. In rev-vdW-DF2, all of them were too strong. RPBE's error is mostly that of NH₃ and two alkanes, which it binds too weakly or not at all. In rev-vdW-DF2, 7 differences between them of over 0.2 eV (0.61 on average) were 25% off, and 100% had the right sign. So rev-vdW-DF2 missed our pass mark (0.2 eV and 25%, with differences under 50% off and 85% right in sign). Trends between faces are barely tested. No measured case had a halogen, a precursor or a large ligand, or was on Mo or a compound.", "That check is of clean faces. Among spectators only two values were checked, water's binding among O on Ru and CO's barrier to burning among O on Rh (with 0.44 of a layer, against the measured 0.5), and the mean absolute error was 0.18 eV (20% of the mean size) in rev-vdW-DF2, 0.33 (37%) in r²SCAN+rVV10, 0.18 (21%) in optB88-vdW and 0.27 (30%) in RPBE. These are too few for a pass.", "A lower arrangement may exist. A fragment that is no step's reactant has seldom had such a start.", "Of 161 random states and tops on covered faces, a search twice as long from another seed found one lower by over 0.1 eV for 29 (18%), by 1.12 eV at most, and only a higher one for 25. It found one for 1 of the 2 that had none.", "In 14 random cases with no spin in the narrower cells, VASP's r²SCAN+rVV10 gave the saddles' heights over their two ends within 0.008 eV of this program's on average (1.0% of their mean size), and 0.04 eV at worst."], "search": "The learned potential PET-MAD relaxed 73 starts, and then 32 changes to the lowest. Another learned potential relaxed the lowest again. DFT relaxed 4 of the proposed structures.", "reaction": "CH3OH(g) → CH3OH*", "its_energy_eV": {"covered": {"rev-vdW-DF2": -0.75, "r²SCAN+rVV10": -0.85, "optB88-vdW": -0.79, "RPBE": 0.02, "range": "0.87 eV, 144% of their mean size (0.10 eV without RPBE)", "signs": "too near zero to tell"}, "clean": {"rev-vdW-DF2": -0.84, "r²SCAN+rVV10": -0.96, "optB88-vdW": -0.87, "RPBE": -0.27}}, "rise_from_the_clean_face_eV": {"rev-vdW-DF2": 0.09, "r²SCAN+rVV10": 0.11, "optB88-vdW": 0.08, "RPBE": 0.29, "range": "0.21 eV, 147% of their mean size (0.03 eV without RPBE)", "signs": "agree"}, "in_rev-vdW-DF2": {"bonded": "O to 1 Mo", "bonded_on_the_clean_face": "O to 1 Mo", "bonds_to_the_slab_Å": {"O5–Mo(s)": [2.32]}, "own_bonds_Å": {"C1–H2": 1.1, "C1–H3": 1.1, "C1–H4": 1.1, "C1–O5": 1.45, "O5–H6": 0.99}, "bader_charge_e": -0.08, "bader_charges_e": {"C1": 0.43, "H2": 0.02, "H3": 0.02, "H4": 0.03, "O5": -1.11, "H6": 0.53}, "work_function_eV": {"the_layer_alone": 3.73, "with_it": 3.54}, "wavenumbers_cm-1": "70 84 125 165 174 243 483 951 1033 1124 1274 1401 1422 1439 2909 2990 3026 3332", "to_the_nearest_spectators_Å": ["O5–H(l) 2.49", "H2–H(l) 2.96", "H4–H(l) 4.31"], "structure_Å": "C1 0.00 0.00 3.14; H2 0.98 -0.40 2.84; H3 0.02 0.37 4.18; H4 -0.76 -0.79 3.03; O5 -0.39 1.08 2.26; H6 0.33 1.75 2.20; Mo(s) -0.60 0.91 -0.05; H(l) -2.76 0.44 2.65; H(l) 2.74 -2.76 2.49; H(l) -2.41 -4.72 2.42"}, "notes": ["Some of the clean face's values are from a cell of another width."], "run_times": ["a search for a fragment's layers with the learned potential PET-MAD (172 atoms): 2,164 s on 16 vCPUs (Intel Xeon).", "anneals by molecular dynamics, and relaxations with a learned potential, and not DFT (136 atoms): 90 s on one shared H100.", "relaxations with a learned potential, and not DFT, 2 runs (136 to 142 atoms): 2 s each on one shared H100.", "rev-vdW-DF2 relaxation of a slab in our DFT code, 8 runs (136 to 142 atoms): 226 to 1,166 s each on 16 vCPUs (AMD EPYC, Intel Xeon).", "rev-vdW-DF2 single point on a slab in our DFT code, with a search for lower electronic states, 3 runs (136 to 142 atoms): 68 to 1,290 s each on 16 vCPUs (AMD EPYC, Intel Xeon).", "a search for a fragment's poses with the learned potential PET-MAD (106 atoms): 229 s on 16 vCPUs (AMD EPYC).", "a search for a fragment's poses among spectators with the learned potential PET-MAD (142 atoms): 539 s on 16 vCPUs (AMD EPYC).", "r²SCAN+rVV10 single point on a slab in our DFT code, with a search for lower electronic states, 2 runs (136 to 142 atoms): 278 to 412 s each on 16 vCPUs (AMD EPYC).", "optB88-vdW single point on a slab in our DFT code, with a search for lower electronic states, 2 runs (136 to 142 atoms): 112 to 164 s each on 16 vCPUs (AMD EPYC, Intel Xeon).", "RPBE single point on a slab in our DFT code, with a search for lower electronic states, 2 runs (136 to 142 atoms): 104 to 122 s each on 16 vCPUs (AMD EPYC, Intel Xeon).", "rev-vdW-DF2 force constants of an adsorbate by finite differences in our DFT code (142 atoms): 4,329 s on 16 vCPUs (Intel Xeon)."]}